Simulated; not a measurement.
{"material": "amorphous Ga₀.₉Hf₀.₁O₁.₃₃N₀.₁₅ on Ge", "family": "amorphous insulators on silicon, germanium and other cubic channels", "design": {"channel": "Ge", "host": "Ga", "guest": "Hf", "share": 0.1, "nitrogen": 0.1}, "what": "one periodic stack of amorphous Ga₀.₉Hf₀.₁O₁.₃₃N₀.₁₅ and Ge(001), with two interfaces", "formula": "Ga54Hf6Ge88N10O94", "method": "A stack is periodic, with two abrupt interfaces on Ge(001), and has no native oxide, interlayer, hydrogen or fixed charge. The insulator has just enough extra anions to take the electrons of the faces' cut bonds. The insulator was melted and quenched between the faces by the learned potential PET-MAD, with every mass set to 25 u, under restraints that keep the channel whole, its back bonds free of anions, the anions apart and the film unpolarised. Then r²SCAN relaxed it for up to about eight steps at one k-point, with the channel's inner planes held, and lined up the two sides by the potentials at their atoms. The insulator's edges are medians over 6 cells of the glass alone, which PET-MAD quenched and r²SCAN relaxed. They are from PBE0 with 1/ε∞ of exact exchange, in one snapshot of PET-MAD's zero-point and 300 K vibrations. The channel's edges are HSE06's at r²SCAN's lattice, with the valence edge raised as spin–orbit coupling raises r²SCAN's. The code is our DFT code, but for the channel's lattice and spin–orbit shift and the glass's ε∞, which are VASP's.", "check_against_measurements": {"summary": "This method failed its check, against internal photoemission from one group on 12 channels and photoemission from seven groups on silicon. Between channels, a change in the insulator's conduction edge over the channel's valence edge was 0.68 eV off (root mean square), where 0.5 was allowed and predicting no change gives 0.70. A change of insulator was 0.69 eV off for electrons, against 0.64, and 0.87 for holes, against 0.92. Without silica, both were about twice as far off as predicting no change. Against internal photoemission, the conduction edges of insulators other than silica lay 0.5 eV too low on silicon, on average, and 0.5 eV too high on germanium. Barriers for holes were 0.7 eV too high on average, and Al₂O₃'s and HfO₂'s on silicon 0.9 to 2.3 eV too high. Nine of the alloy channels weren't compared, SiGe among them. The channel's gap, which the barrier for electrons subtracts, is unchecked, as are the density, the permittivity and the bonds.", "properties": {}}, "caveats": ["The potential feels no long-range field, and it sets where the ions near the interface end up, and so the interface's dipole. Melting eight pairs again in r²SCAN moved their mean barriers by up to 0.7 eV, and the standard errors leave that out.", "A stack has a gap if r²SCAN gives it over 0.3 eV at its one k-point. The others are averaged in, and the mean is unsound if they are the majority.", "By our own rule, a cell is partly crystallised if its cations' strongest Bragg peak is over half a perfect crystal's. Glassy ones have 0.15 to 0.4 of it, and some lie between.", "The hybrid's gaps of these glasses can miss those of real films by about 2 eV either way. Silica's is 9.9 eV against a measured 8.9 (Afanas'ev and Stesmans, 2000)."], "this_stack": {"electron_barrier_ev": 0.415, "hole_barrier_ev": 3.31, "r2scan_gap_at_one_k_point_ev": 0.59}, "mean_of_all_stacks": {"electron_barrier_ev": 0.589, "hole_barrier_ev": 3.138, "percent_with_a_gap": 100.0}, "partly_crystallised": false, "strongest_bragg_peak_of_the_cations": 0.178, "mean_atom_of_the_channel_faces": {"bonds_to_insulator_anions": 2.0, "bonds_to_insulator_cations": 0.0, "bonds_along_the_face": 0.0, "share_with_under_four_bonds": 0.0}, "largest_force_left_ev_angstrom": 0.329, "quench_ps": 14.1, "structure_from_learned_potential": {"lattice_angstrom": [[11.361, 0.0, 0.0], [0.0, 11.361, 0.0], [0.0, 0.0, 33.196]], "sites_fractional": [["Ge", 0.0113, 0.0372, 0.4403], ["Ge", 0.2449, 0.2218, 0.4202], ["Ge", 0.9832, 0.4891, 0.4347], ["Ge", 0.2905, 0.7907, 0.4306], ["Ge", 0.4996, 0.9912, 0.4138], ["Ge", 0.6937, 0.1872, 0.44], ["Ge", 0.5189, 0.5223, 0.4327], ["Ge", 0.7383, 0.7148, 0.4257], ["Ge", 0.1246, 0.3807, 0.3897], ["Ge", 0.3743, 0.1183, 0.3738], ["Ge", 0.1165, 0.8809, 0.3934], ["Ge", 0.3845, 0.6352, 0.3871], ["Ge", 0.6247, 0.3638, 0.3936], ["Ge", 0.8634, 0.1261, 0.3924], ["Ge", 0.6371, 0.8606, 0.3822], ["Ge", 0.8784, 0.6099, 0.3837], ["Ge", 0.9968, 0.2519, 0.3462], ["Ge", 0.2371, 0.9894, 0.3414], ["Ge", 0.0018, 0.7496, 0.3456], ["Ge", 0.2521, 0.5044, 0.3457], ["Ge", 0.5048, 0.2562, 0.3423], ["Ge", 0.756, 0.9999, 0.3436], ["Ge", 0.5025, 0.7489, 0.3406], ["Ge", 0.7456, 0.4883, 0.3443], ["Ge", 0.125, 0.125, 0.2995], ["Ge", 0.375, 0.375, 0.2995], ["Ge", 0.125, 0.625, 0.2995], ["Ge", 0.375, 0.875, 0.2995], ["Ge", 0.625, 0.125, 0.2995], ["Ge", 0.875, 0.375, 0.2995], ["Ge", 0.625, 0.625, 0.2995], ["Ge", 0.875, 0.875, 0.2995], ["Ge", 0.0, 0.0, 0.2567], ["Ge", 0.25, 0.25, 0.2567], ["Ge", 0.0, 0.5, 0.2567], ["Ge", 0.25, 0.75, 0.2567], ["Ge", 0.5, 0.0, 0.2567], ["Ge", 0.75, 0.25, 0.2567], ["Ge", 0.5, 0.5, 0.2567], ["Ge", 0.75, 0.75, 0.2567], ["Ge", 0.125, 0.375, 0.2139], ["Ge", 0.375, 0.125, 0.2139], ["Ge", 0.125, 0.875, 0.2139], ["Ge", 0.375, 0.625, 0.2139], ["Ge", 0.625, 0.375, 0.2139], ["Ge", 0.875, 0.125, 0.2139], ["Ge", 0.625, 0.875, 0.2139], ["Ge", 0.875, 0.625, 0.2139], ["Ge", 0.0, 0.25, 0.1711], ["Ge", 0.25, 0.0, 0.1711], ["Ge", 0.0, 0.75, 0.1711], ["Ge", 0.25, 0.5, 0.1711], ["Ge", 0.5, 0.25, 0.1711], ["Ge", 0.75, 0.0, 0.1711], ["Ge", 0.5, 0.75, 0.1711], ["Ge", 0.75, 0.5, 0.1711], ["Ge", 0.125, 0.125, 0.1283], ["Ge", 0.375, 0.375, 0.1283], ["Ge", 0.125, 0.625, 0.1283], ["Ge", 0.375, 0.875, 0.1283], ["Ge", 0.625, 0.125, 0.1283], ["Ge", 0.875, 0.375, 0.1283], ["Ge", 0.625, 0.625, 0.1283], ["Ge", 0.875, 0.875, 0.1283], ["Ge", 0.0042, 0.9998, 0.0865], ["Ge", 0.2455, 0.2516, 0.0864], ["Ge", 0.9989, 0.5075, 0.0847], ["Ge", 0.2547, 0.7435, 0.0857], ["Ge", 0.5068, 0.999, 0.085], ["Ge", 0.7481, 0.2501, 0.0841], ["Ge", 0.5022, 0.4991, 0.0851], ["Ge", 0.755, 0.7509, 0.0829], ["Ge", 0.1239, 0.3804, 0.0445], ["Ge", 0.3794, 0.1309, 0.0471], ["Ge", 0.1338, 0.8744, 0.0462], ["Ge", 0.3828, 0.6245, 0.0416], ["Ge", 0.6239, 0.3785, 0.0406], ["Ge", 0.8908, 0.1336, 0.0447], ["Ge", 0.6407, 0.8849, 0.0395], ["Ge", 0.8916, 0.6407, 0.0376], ["Ge", 0.9758, 0.2887, 0.0004], ["Ge", 0.2771, 0.984, 0.0084], ["Ge", 0.0116, 0.7902, 0.9923], ["Ge", 0.2676, 0.4818, 0.0024], ["Ge", 0.472, 0.2675, 0.0004], ["Ge", 0.7974, 0.9948, 0.9998], ["Ge", 0.4933, 0.7736, 0.0], ["Ge", 0.7626, 0.5034, 0.0021], ["N", 0.4764, 0.2251, 0.5244], ["O", 0.7351, 0.9261, 0.6983], ["O", 0.2956, 0.6856, 0.6292], ["O", 0.7936, 0.083, 0.762], ["O", 0.353, 0.1396, 0.7474], ["O", 0.39, 0.9173, 0.447], ["O", 0.9085, 0.734, 0.714], ["O", 0.8516, 0.6698, 0.5505], ["O", 0.0513, 0.6066, 0.649], ["N", 0.7725, 0.7258, 0.8842], ["O", 0.4115, 0.2809, 0.6041], ["Ga", 0.3886, 0.3492, 0.5019], ["Ga", 0.9614, 0.4708, 0.6512], ["Hf", 0.4213, 0.0841, 0.4928], ["O", 0.7437, 0.4152, 0.5332], ["N", 0.0174, 0.2791, 0.9498], ["Ga", 0.9498, 0.9226, 0.6173], ["Ga", 0.6592, 0.0385, 0.7851], ["Hf", 0.5516, 0.787, 0.7265], ["Ga", 0.4883, 0.9925, 0.6388], ["O", 0.1967, 0.457, 0.8314], ["N", 0.9087, 0.3732, 0.6114], ["O", 0.3596, 0.3271, 0.6872], ["O", 0.4977, 0.1301, 0.6757], ["O", 0.4944, 0.9709, 0.5336], ["Ga", 0.9127, 0.9812, 0.7751], ["O", 0.1777, 0.8861, 0.8635], ["O", 0.1426, 0.2345, 0.7383], ["O", 0.0526, 0.6504, 0.8626], ["Ga", 0.1862, 0.5891, 0.6103], ["O", 0.5626, 0.5347, 0.891], ["O", 0.2505, 0.4666, 0.7455], ["O", 0.6996, 0.5609, 0.6074], ["Ga", 0.1894, 0.7335, 0.847], ["Hf", 0.5072, 0.2975, 0.6519], ["O", 0.2627, 0.7003, 0.4715], ["O", 0.6384, 0.9214, 0.8223], ["Hf", 0.4352, 0.1331, 0.9022], ["O", 0.15, 0.1096, 0.4373], ["Ga", 0.8284, 0.3455, 0.7048], ["O", 0.1883, 0.0313, 0.9681], ["Ga", 0.1076, 0.4643, 0.5214], ["Ga", 0.5416, 0.203, 0.573], ["Ga", 0.2656, 0.2038, 0.703], ["O", 0.8577, 0.1688, 0.5688], ["O", 0.0655, 0.2861, 0.8748], ["O", 0.5746, 0.008, 0.9065], ["O", 0.9787, 0.0176, 0.7243], ["O", 0.2564, 0.3921, 0.533], ["Ga", 0.4794, 0.876, 0.9133], ["O", 0.9789, 0.5398, 0.9248], ["Ga", 0.647, 0.3833, 0.8778], ["Ga", 0.4035, 0.4833, 0.7138], ["Ga", 0.381, 0.162, 0.8029], ["O", 0.4462, 0.4751, 0.476], ["O", 0.4264, 0.6517, 0.7108], ["Ga", 0.6342, 0.9417, 0.5627], ["Ga", 0.4289, 0.6206, 0.8677], ["O", 0.7557, 0.0831, 0.9593], ["O", 0.3818, 0.8787, 0.9872], ["O", 0.3448, 0.9961, 0.608], ["O", 0.0795, 0.8139, 0.5178], ["Ga", 0.129, 0.1123, 0.7732], ["O", 0.2161, 0.5455, 0.9592], ["O", 0.1388, 0.5983, 0.5553], ["O", 0.2776, 0.221, 0.8992], ["O", 0.4558, 0.8734, 0.6763], ["O", 0.8473, 0.7932, 0.624], ["Ga", 0.476, 0.8882, 0.8213], ["O", 0.0004, 0.3406, 0.5286], ["Ga", 0.8368, 0.4414, 0.8003], ["O", 0.6526, 0.2959, 0.6094], ["O", 0.5421, 0.4559, 0.6757], ["O", 0.6306, 0.6238, 0.4498], ["Ga", 0.8309, 0.0572, 0.6977], ["Ga", 0.1279, 0.9535, 0.7021], ["O", 0.4322, 0.0442, 0.8359], ["Ga", 0.2537, 0.326, 0.5867], ["O", 0.8065, 0.0139, 0.87], ["N", 0.6061, 0.0677, 0.6029], ["Hf", 0.7192, 0.1216, 0.904], ["O", 0.6134, 0.8025, 0.5876], ["O", 0.7679, 0.2077, 0.6831], ["O", 0.4759, 0.7856, 0.8661], ["O", 0.1843, 0.9677, 0.7574], ["O", 0.8718, 0.0503, 0.6405], ["O", 0.7609, 0.3691, 0.7549], ["O", 0.3288, 0.7656, 0.5552], ["O", 0.3478, 0.9698, 0.9134], ["O", 0.0774, 0.967, 0.5852], ["Ga", 0.1919, 0.0672, 0.6138], ["O", 0.6837, 0.4023, 0.8235], ["Ga", 0.6658, 0.5546, 0.6616], ["Ga", 0.0462, 0.5202, 0.8237], ["Ga", 0.3571, 0.9156, 0.5583], ["O", 0.7121, 0.5584, 0.9565], ["O", 0.2118, 0.1445, 0.8217], ["Ga", 0.213, 0.3021, 0.8516], ["O", 0.9055, 0.4673, 0.8557], ["O", 0.0085, 0.0655, 0.8085], ["O", 0.3699, 0.3759, 0.9843], ["O", 0.7765, 0.9467, 0.5392], ["O", 0.4153, 0.5817, 0.8167], ["N", 0.1463, 0.2042, 0.5901], ["Ga", 0.6566, 0.654, 0.9171], ["Ga", 0.8511, 0.3477, 0.5016], ["O", 0.2637, 0.0089, 0.523], ["O", 0.2055, 0.0773, 0.673], ["O", 0.8688, 0.8468, 0.8014], ["N", 0.028, 0.5577, 0.4822], ["Ga", 0.252, 0.8082, 0.7613], ["O", 0.412, 0.8205, 0.7752], ["Ga", 0.8972, 0.6201, 0.8831], ["O", 0.8481, 0.3767, 0.993], ["O", 0.0416, 0.8773, 0.6604], ["Ga", 0.7416, 0.7115, 0.5865], ["O", 0.8048, 0.4886, 0.679], ["O", 0.1016, 0.7807, 0.9443], ["Ga", 0.7726, 0.8635, 0.8515], ["O", 0.7825, 0.3059, 0.9008], ["O", 0.3288, 0.2321, 0.4657], ["Ga", 0.1004, 0.3942, 0.7419], ["O", 0.1749, 0.7097, 0.7945], ["O", 0.6759, 0.7284, 0.7606], ["Ga", 0.945, 0.3688, 0.9058], ["Ga", 0.6094, 0.3473, 0.7771], ["Ga", 0.3342, 0.7512, 0.6748], ["O", 0.3657, 0.3107, 0.8239], ["N", 0.5682, 0.0883, 0.4521], ["Ga", 0.7609, 0.1529, 0.6167], ["Ga", 0.1845, 0.9283, 0.9225], ["Ga", 0.9948, 0.2641, 0.5805], ["O", 0.7715, 0.1985, 0.4886], ["N", 0.2007, 0.7911, 0.7073], ["O", 0.5601, 0.9663, 0.7474], ["O", 0.5669, 0.1832, 0.7762], ["O", 0.2737, 0.66, 0.8884], ["O", 0.5405, 0.7547, 0.9458], ["Ga", 0.2149, 0.7167, 0.5233], ["O", 0.5752, 0.2332, 0.8812], ["N", 0.988, 0.043, 0.4944], ["Ga", 0.1114, 0.0286, 0.8489], ["O", 0.8336, 0.768, 0.4636], ["O", 0.2065, 0.4371, 0.6216], ["O", 0.8776, 0.3805, 0.4485], ["Ga", 0.056, 0.7289, 0.6852], ["O", 0.8972, 0.8894, 0.9783], ["Ga", 0.3371, 0.4586, 0.7964], ["Ga", 0.7938, 0.7931, 0.6767], ["Ga", 0.4984, 0.1, 0.729], ["Hf", 0.9421, 0.7068, 0.5044], ["Ga", 0.7708, 0.4234, 0.5858], ["Ga", 0.8453, 0.0778, 0.5204], ["Ga", 0.13, 0.6193, 0.9217], ["Ga", 0.8351, 0.7175, 0.766], ["O", 0.8942, 0.5947, 0.7939], ["O", 0.9931, 0.3859, 0.6999], ["O", 0.6554, 0.7053, 0.68], ["O", 0.4762, 0.418, 0.7589], ["O", 0.4841, 0.1832, 0.9565], ["O", 0.0816, 0.0478, 0.902], ["Ga", 0.1031, 0.9771, 0.5277], ["O", 0.0036, 0.4004, 0.7864], ["Ga", 0.1246, 0.1944, 0.9213]]}, "structure_after_r2scan": {"lattice_angstrom": [[11.361, 0.0, 0.0], [0.0, 11.361, 0.0], [0.0, 0.0, 33.196]], "sites_fractional": [["Ge", 0.0003, 0.0363, 0.4379], ["Ge", 0.2348, 0.2205, 0.4184], ["Ge", 0.9735, 0.4879, 0.4327], ["Ge", 0.2839, 0.7939, 0.4312], ["Ge", 0.4931, 0.9946, 0.4112], ["Ge", 0.6837, 0.1895, 0.4372], ["Ge", 0.5076, 0.5221, 0.4311], ["Ge", 0.7272, 0.7133, 0.4232], ["Ge", 0.118, 0.3807, 0.3892], ["Ge", 0.3668, 0.1203, 0.3723], ["Ge", 0.109, 0.8797, 0.3943], ["Ge", 0.376, 0.6382, 0.3873], ["Ge", 0.6154, 0.365, 0.3938], ["Ge", 0.8539, 0.1257, 0.3917], ["Ge", 0.63, 0.8622, 0.3815], ["Ge", 0.8709, 0.6105, 0.3825], ["Ge", 0.9927, 0.2496, 0.3457], ["Ge", 0.2325, 0.9857, 0.341], ["Ge", 0.9993, 0.7482, 0.3447], ["Ge", 0.2489, 0.5034, 0.345], ["Ge", 0.5025, 0.2547, 0.3412], ["Ge", 0.7531, 0.9981, 0.3425], ["Ge", 0.4985, 0.7463, 0.34], ["Ge", 0.7412, 0.4849, 0.3435], ["Ge", 0.125, 0.125, 0.2995], ["Ge", 0.375, 0.375, 0.2995], ["Ge", 0.125, 0.625, 0.2995], ["Ge", 0.375, 0.875, 0.2995], ["Ge", 0.625, 0.125, 0.2995], ["Ge", 0.875, 0.375, 0.2995], ["Ge", 0.625, 0.625, 0.2995], ["Ge", 0.875, 0.875, 0.2995], ["Ge", 0.0, 0.0, 0.2567], ["Ge", 0.25, 0.25, 0.2567], ["Ge", 0.0, 0.5, 0.2567], ["Ge", 0.25, 0.75, 0.2567], ["Ge", 0.5, 0.0, 0.2567], ["Ge", 0.75, 0.25, 0.2567], ["Ge", 0.5, 0.5, 0.2567], ["Ge", 0.75, 0.75, 0.2567], ["Ge", 0.125, 0.375, 0.2139], ["Ge", 0.375, 0.125, 0.2139], ["Ge", 0.125, 0.875, 0.2139], ["Ge", 0.375, 0.625, 0.2139], ["Ge", 0.625, 0.375, 0.2139], ["Ge", 0.875, 0.125, 0.2139], ["Ge", 0.625, 0.875, 0.2139], ["Ge", 0.875, 0.625, 0.2139], ["Ge", 0.0, 0.25, 0.1711], ["Ge", 0.25, 0.0, 0.1711], ["Ge", 0.0, 0.75, 0.1711], ["Ge", 0.25, 0.5, 0.1711], ["Ge", 0.5, 0.25, 0.1711], ["Ge", 0.75, 0.0, 0.1711], ["Ge", 0.5, 0.75, 0.1711], ["Ge", 0.75, 0.5, 0.1711], ["Ge", 0.125, 0.125, 0.1283], ["Ge", 0.375, 0.375, 0.1283], ["Ge", 0.125, 0.625, 0.1283], ["Ge", 0.375, 0.875, 0.1283], ["Ge", 0.625, 0.125, 0.1283], ["Ge", 0.875, 0.375, 0.1283], ["Ge", 0.625, 0.625, 0.1283], ["Ge", 0.875, 0.875, 0.1283], ["Ge", 0.0026, 0.0029, 0.0854], ["Ge", 0.2448, 0.2516, 0.0856], ["Ge", 0.9984, 0.5066, 0.084], ["Ge", 0.2529, 0.7461, 0.0857], ["Ge", 0.5079, 0.997, 0.085], ["Ge", 0.7485, 0.2506, 0.0829], ["Ge", 0.5038, 0.4979, 0.0849], ["Ge", 0.7549, 0.7497, 0.0826], ["Ge", 0.1215, 0.3805, 0.0419], ["Ge", 0.3819, 0.1294, 0.0467], ["Ge", 0.134, 0.8778, 0.0446], ["Ge", 0.3817, 0.6247, 0.0423], ["Ge", 0.6222, 0.3771, 0.0377], ["Ge", 0.889, 0.1351, 0.041], ["Ge", 0.6388, 0.8812, 0.0381], ["Ge", 0.8871, 0.6363, 0.0359], ["Ge", 0.9744, 0.2926, 0.9958], ["Ge", 0.2792, 0.988, 0.0062], ["Ge", 0.0076, 0.7895, 0.9929], ["Ge", 0.2712, 0.4835, 0.0024], ["Ge", 0.4679, 0.2626, 0.998], ["Ge", 0.7931, 0.9907, 0.9983], ["Ge", 0.488, 0.772, 0.9992], ["Ge", 0.761, 0.4997, 0.9976], ["N", 0.4631, 0.2214, 0.5234], ["O", 0.7162, 0.9129, 0.6949], ["O", 0.3052, 0.6268, 0.6347], ["O", 0.7737, 0.0672, 0.7577], ["O", 0.3333, 0.1342, 0.7447], ["O", 0.3813, 0.923, 0.4442], ["O", 0.8916, 0.7221, 0.7121], ["O", 0.8379, 0.6642, 0.548], ["O", 0.0425, 0.6044, 0.6448], ["N", 0.7576, 0.7129, 0.8817], ["O", 0.3816, 0.2833, 0.6007], ["Ga", 0.3766, 0.3464, 0.5007], ["Ga", 0.0001, 0.4445, 0.6425], ["Hf", 0.4099, 0.082, 0.4902], ["O", 0.729, 0.4083, 0.5356], ["N", 0.0219, 0.281, 0.9443], ["Ga", 0.9327, 0.9078, 0.6152], ["Ga", 0.6388, 0.0282, 0.7819], ["Hf", 0.5356, 0.7849, 0.7236], ["Ga", 0.4688, 0.9921, 0.6367], ["O", 0.1666, 0.4347, 0.8319], ["N", 0.886, 0.3576, 0.6158], ["O", 0.3236, 0.322, 0.6842], ["O", 0.4772, 0.1313, 0.6727], ["O", 0.4749, 0.9639, 0.5313], ["Ga", 0.892, 0.9652, 0.7715], ["O", 0.1317, 0.8891, 0.8616], ["O", 0.1167, 0.2225, 0.7382], ["O", 0.0165, 0.6481, 0.8521], ["Ga", 0.1761, 0.5903, 0.6075], ["O", 0.5472, 0.5218, 0.8868], ["O", 0.2271, 0.4571, 0.7458], ["O", 0.6756, 0.5542, 0.6054], ["Ga", 0.1492, 0.7378, 0.8437], ["Hf", 0.4711, 0.3001, 0.6496], ["O", 0.2744, 0.7143, 0.4759], ["O", 0.6221, 0.9105, 0.8193], ["Hf", 0.4195, 0.124, 0.8991], ["O", 0.141, 0.1051, 0.4333], ["Ga", 0.8121, 0.3421, 0.6916], ["O", 0.1981, 0.0505, 0.9659], ["Ga", 0.0923, 0.4637, 0.5201], ["Ga", 0.5263, 0.2009, 0.5723], ["Ga", 0.2391, 0.1956, 0.7023], ["O", 0.833, 0.1623, 0.5677], ["O", 0.0318, 0.2302, 0.8627], ["O", 0.554, 0.9952, 0.9051], ["O", 0.9596, 0.9999, 0.7211], ["O", 0.2399, 0.3876, 0.5311], ["Ga", 0.459, 0.8637, 0.9144], ["O", 0.9876, 0.6015, 0.9344], ["Ga", 0.6331, 0.3672, 0.8721], ["Ga", 0.3806, 0.4832, 0.7138], ["Ga", 0.3568, 0.148, 0.8009], ["O", 0.432, 0.472, 0.4738], ["O", 0.4081, 0.6499, 0.7123], ["Ga", 0.6171, 0.9359, 0.5597], ["Ga", 0.4061, 0.615, 0.8656], ["O", 0.7471, 0.0697, 0.9558], ["O", 0.384, 0.8832, 0.9825], ["O", 0.3267, 0.0043, 0.606], ["O", 0.0635, 0.8138, 0.514], ["Ga", 0.1102, 0.0951, 0.7723], ["O", 0.2435, 0.5554, 0.9576], ["O", 0.1284, 0.5972, 0.5535], ["O", 0.2595, 0.211, 0.8969], ["O", 0.4352, 0.8674, 0.6717], ["O", 0.8287, 0.7802, 0.6217], ["Ga", 0.4597, 0.8779, 0.821], ["O", 0.9809, 0.345, 0.5297], ["Ga", 0.8129, 0.4238, 0.7867], ["O", 0.6251, 0.2934, 0.6097], ["O", 0.5049, 0.4575, 0.6726], ["O", 0.6209, 0.6221, 0.4477], ["Ga", 0.8129, 0.0433, 0.695], ["Ga", 0.1106, 0.9422, 0.6987], ["O", 0.4188, 0.0357, 0.8336], ["Ga", 0.2264, 0.315, 0.5826], ["O", 0.7934, 0.997, 0.8671], ["N", 0.5886, 0.0607, 0.6005], ["Hf", 0.7011, 0.1005, 0.9008], ["O", 0.598, 0.7935, 0.5821], ["O", 0.7553, 0.1934, 0.6765], ["O", 0.4615, 0.7748, 0.8657], ["O", 0.1717, 0.9595, 0.7522], ["O", 0.8534, 0.0331, 0.6375], ["O", 0.7383, 0.3461, 0.7451], ["O", 0.2807, 0.7767, 0.5657], ["O", 0.3283, 0.958, 0.908], ["O", 0.0577, 0.9598, 0.5829], ["Ga", 0.1684, 0.0609, 0.6124], ["O", 0.6742, 0.3836, 0.8177], ["Ga", 0.6354, 0.5499, 0.6597], ["Ga", 0.0151, 0.5003, 0.8273], ["Ga", 0.3373, 0.919, 0.5573], ["O", 0.7153, 0.5466, 0.9499], ["O", 0.1931, 0.1256, 0.8198], ["Ga", 0.1859, 0.2788, 0.8496], ["O", 0.9062, 0.4564, 0.8686], ["O", 0.9849, 0.0514, 0.8046], ["O", 0.3607, 0.3674, 0.9838], ["O", 0.7528, 0.9462, 0.5324], ["O", 0.3917, 0.5645, 0.816], ["N", 0.1199, 0.1942, 0.5866], ["Ga", 0.6411, 0.6401, 0.9133], ["Ga", 0.8338, 0.3509, 0.501], ["O", 0.2471, 0.0052, 0.5198], ["O", 0.1805, 0.072, 0.6705], ["O", 0.8506, 0.8308, 0.798], ["N", 0.0211, 0.5589, 0.4799], ["Ga", 0.241, 0.8019, 0.7578], ["O", 0.3992, 0.8165, 0.7737], ["Ga", 0.894, 0.6203, 0.89], ["O", 0.8461, 0.3744, 0.9858], ["O", 0.0288, 0.8632, 0.6568], ["Ga", 0.7243, 0.7, 0.584], ["O", 0.7674, 0.4878, 0.6795], ["O", 0.1174, 0.7944, 0.9497], ["Ga", 0.7569, 0.8463, 0.8481], ["O", 0.7654, 0.276, 0.8945], ["O", 0.316, 0.2293, 0.4647], ["Ga", 0.0777, 0.3831, 0.7417], ["O", 0.1645, 0.7082, 0.7916], ["O", 0.6579, 0.7211, 0.7567], ["Ga", 0.9287, 0.3154, 0.8974], ["Ga", 0.5906, 0.3349, 0.7713], ["Ga", 0.3218, 0.7386, 0.6718], ["O", 0.3403, 0.2961, 0.8216], ["N", 0.5577, 0.0914, 0.4502], ["Ga", 0.741, 0.1412, 0.6174], ["Ga", 0.1693, 0.9223, 0.918], ["Ga", 0.9678, 0.2557, 0.5792], ["O", 0.7591, 0.2017, 0.4861], ["N", 0.1873, 0.781, 0.7035], ["O", 0.5416, 0.9626, 0.7425], ["O", 0.5488, 0.1733, 0.7729], ["O", 0.2482, 0.6666, 0.8841], ["O", 0.5282, 0.7418, 0.945], ["Ga", 0.1992, 0.7214, 0.5236], ["O", 0.5567, 0.2197, 0.8761], ["N", 0.9734, 0.0466, 0.4923], ["Ga", 0.0624, 0.047, 0.853], ["O", 0.823, 0.7647, 0.4614], ["O", 0.1502, 0.4284, 0.6145], ["O", 0.8629, 0.3864, 0.4481], ["Ga", 0.0393, 0.7178, 0.6841], ["O", 0.8963, 0.8878, 0.9769], ["Ga", 0.3093, 0.444, 0.7968], ["Ga", 0.7753, 0.7782, 0.6745], ["Ga", 0.4791, 0.098, 0.726], ["Hf", 0.9285, 0.7041, 0.5022], ["Ga", 0.7503, 0.4152, 0.5889], ["Ga", 0.8274, 0.0777, 0.5175], ["Ga", 0.1418, 0.6356, 0.9274], ["Ga", 0.8148, 0.7017, 0.7638], ["O", 0.8586, 0.5748, 0.7925], ["O", 0.982, 0.3857, 0.6962], ["O", 0.6302, 0.7025, 0.6758], ["O", 0.4551, 0.4066, 0.7562], ["O", 0.4716, 0.18, 0.9527], ["O", 0.0596, 0.0416, 0.9079], ["Ga", 0.0859, 0.9774, 0.5257], ["O", 0.9768, 0.3877, 0.7857], ["Ga", 0.1335, 0.1709, 0.9316]]}, "definitions": "The barrier for holes is the channel's valence edge less the insulator's, and that for electrons is the insulator's conduction edge less the channel's. By our own rule, the glass's valence edge passes over one filled level for every 20 anions, which in oxides usually puts it 0.2 to 0.7 eV under the highest, and with nitrogen can put it further. Its conduction edge passes over up to as many empty levels that are spread over fewer than ten atoms.", "run_times": ["r²SCAN and HSE06 on the channel's crystal in our DFT code (8 atoms): 44 s on 16 vCPUs (Intel Xeon).", "melt, quench and vibrations of the glass with PET-MAD, 6 runs (124 atoms): 2,053 to 2,212 s each on 4 vCPUs (AMD EPYC).", "r²SCAN relaxation of the glass in our DFT code, 6 runs (124 atoms): 261 to 579 s each on 16 vCPUs (AMD EPYC, Intel Xeon).", "levels of the glass in our DFT code, once with HSE06 and twice with dielectric-dependent PBE0, 6 runs (124 atoms): 468 to 826 s each on 16 vCPUs (AMD EPYC, Intel Xeon).", "melt and quench of the insulator on the channel with PET-MAD, 10 runs (252 atoms): 632 to 1,482 s each on 16 vCPUs (AMD EPYC, Intel Xeon).", "r²SCAN relaxation of the stack in our DFT code, 10 runs (252 atoms): 307 to 1,088 s each on 16 vCPUs (AMD EPYC, Intel Xeon)."]}